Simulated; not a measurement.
{"formula": "Sr2CuGaO3S", "space_group": "P4/nmm", "property": "doping limits", "method": {"name": "r²SCAN supercells of the charged native defects, at one k-point, corrected for their size, and set against HSE06's band edges", "program": "VASP 6.6.1, with our DFT code for the band edges and the permittivity, and pydefect 0.10.1 for the correction", "known_error": "Where two crystals' limits differed by 0.75 eV or more, the one with the lower value had reached the higher measured carrier density in 26 of 26 p-type pairs, mostly against three oxides, and 36 of 47 n-type ones, and in wide gaps the limits can be too hopeful by 0.7 eV or more."}, "notes": ["A limit is the Fermi level at which the first of these native defects costs nothing, and says nothing of whether a dopant dissolves or is shallow.", "The remaining notes are on the crystal's structure and ground state.", "r²SCAN puts Cu's and Ag's filled d levels too high, so such a compound's gap is typically 0.8 to 1.5 eV too narrow, and can close."], "caution": "Some of these results are doubtful; see the notes after them.", "structure": {"origin_choice": 2, "cell": {"a": 3.858, "c": 15.749}, "sites": [["Sr", "2c", 0.25, 0.25, 0.1843], ["Sr", "2c", 0.25, 0.25, 0.4133], ["Cu", "2a", 0.75, 0.25, 0], ["Ga", "2c", 0.25, 0.25, 0.6884], ["O", "2c", 0.25, 0.25, 0.5693], ["O", "4f", 0.75, 0.25, 0.2884], ["S", "2c", 0.25, 0.25, 0.9099]], "relaxed_in": "r²SCAN", "starting_structure": "a calculated one from the Materials Project"}, "values": {"host_band_gap_eV": 2.06, "p_type_limit_above_valence_band_eV": -0.36, "n_type_limit_below_conduction_band_eV": 1.1, "growth_for_these_limits": "the best for each doping"}, "ground_state": {"method": "r²SCAN", "program": "our DFT code", "energy_above_hull_meV_per_atom": 15, "magnetic_order": "none"}, "notes_on_the_results": {"notes": ["The limits are from vacancies of Sr, Cu, Ga, O and S; interstitial Sr, Cu, Ga, O and S; the antisites O on Sr, O on Cu, O on Ga, S on Sr, S on Cu, S on Ga, Sr on O, Sr on S, Sr on Cu, Cu on O, Cu on S, Ga on O, Ga on S, Ga on Sr, Ga on Cu, Sr on Ga, Cu on Sr and Cu on Ga. Net charges are in brackets, with any spin. With its electrons paired, each is taken at its usual charges, or, if it has none, at growing charges of both signs, up to one that is too great for it, and beyond 4 only as far as its ions' full charges lead. Unpaired electrons are tried where one of those states has a level for them. A listed state needn't be the defect's stable one anywhere in the gap, and at a high charge may include carriers that the host traps beside it. The supercell has 128 atoms, and its images lie 10.9 Å apart. There, at one mean-value k-point, away from Γ, VASP relaxed 177 defect structures with PBEsol, and then, with r²SCAN, each defect's best at each charge that it held. A relaxation stops, often at its first step in the second functional, once it is predicted to gain under 4 meV more in the first or 8 meV in the second, and that gain is counted. One that runs out of steps may have up to 50 meV left. The size correction (after Kumagai and Oba) uses a static permittivity of 13.2 to 16.0 by axis.", "Aligned by the mean electrostatic potential, HSE06's valence-band top lies 0.69 eV below r²SCAN's, and its conduction-band bottom 0.18 eV above r²SCAN's, whose gap is 1.19 eV with the supercell's settings. The chemical potentials are bounded by the crystal's competing phases, calculated in our DFT code with r²SCAN at 0 K, and by O₂ at 1000 K and 1 bar, with free energies from CODATA and the NIST-JANAF tables. Any lower form of its own formula is ignored. These energies put the crystal 15 meV per atom above its competing phases of other formulas, which is within the functional's error, so it is taken as level with them, which narrows the chemical potentials' range or fixes them.", "p-type limit: −0.36 eV, counted from the valence-band top into the gap, and so inside the band. Only with the Fermi level there would the O vacancy (2+) cost nothing. This is with chemical potentials, counted from the elements at 0 K, of −3.57 eV for Sr, 0.00 eV for Cu, −2.11 eV for Ga, −2.40 eV for O and −1.36 eV for S, in equilibrium with elemental Cu, solid SrS from the Materials Project, solid Sr₂Ga₂O₅ from the Materials Project, solid SrSO₄ from the Materials Project and solid Sr₃Ga₄O₉ from the Materials Project.", "In that growth, with the Fermi level at the valence-band top, the formation energies, in the order in which the donors would pin it, are 0.72 eV for the O vacancy (2+), 1.43 eV for Ga on Cu (2+), 2.86 eV for Ga on S (3+), 2.17 eV for the S vacancy (2+), 3.39 eV for interstitial Ga (3+), 1.26 eV for Cu on S (+), 1.41 eV for interstitial Cu (+), 5.78 eV for Sr on O (4+), 3.08 eV for Ga on S (2+, spin 1/2), 1.65 eV for the O vacancy (+, spin 1/2), 7.05 eV for Sr on S (4+), 1.94 eV for the S vacancy (+, spin 1/2), 5.93 eV for Ga on O (3+), 6.33 eV for Sr on O (3+, spin 1/2), 4.30 eV for interstitial Sr (2+), 2.37 eV for Ga on Sr (+), 2.63 eV for S on Ga (+), 2.63 eV for Sr on Cu (+), 5.96 eV for Sr on S (2+), 6.79 eV for Ga on O (2+, spin 1/2), 3.61 eV for Ga on S (+), 7.45 eV for Sr on O (2+), 4.17 eV for Cu on O (+), 4.30 eV for interstitial Ga (+) and 7.57 eV for Ga on O (+). Where a defect costs more at a greater charge, by these energies it never takes that charge with the Fermi level in the gap. Around the O vacancy (2+), its 2 nearest Ga (at first 1.96 Å away) move about 0.25 Å outwards.", "n-type limit: 1.10 eV, counted from the conduction-band bottom into the gap. With the Fermi level there, the Cu vacancy (−) costs nothing. This is with chemical potentials, counted from the elements at 0 K, of −3.55 eV for Sr, 0.00 eV for Cu, −2.13 eV for Ga, −2.40 eV for O and −1.38 eV for S, in equilibrium with elemental Cu, solid SrS from the Materials Project, solid Sr₂Ga₂O₅ from the Materials Project, solid SrSO₄ from the Materials Project and solid SrO from the Materials Project.", "In that growth, with the Fermi level at the conduction-band bottom, the formation energies, in the order in which the acceptors would pin it, are −1.10 eV for the Cu vacancy (−), −1.30 eV for the Ga vacancy (3−), −0.37 eV for Cu on Ga (−, spin 1/2), −0.58 eV for the Sr vacancy (2−), −0.54 eV for Cu on Ga (2−), −0.77 eV for O on Cu (3−), −0.26 eV for O on Cu (2−, spin 1/2), 0.09 eV for O on Cu (−), 0.61 eV for O on Sr (4−), 0.83 eV for interstitial O (2−), 1.34 eV for O on Ga (3−), 2.35 eV for S on Sr (4−), 2.30 eV for S on Sr (3−, spin 1/2), 1.02 eV for Sr on Ga (−), 2.19 eV for S on Sr (2−), 1.14 eV for Cu on Sr (−), 2.67 eV for interstitial S (2−), 4.58 eV for Ga on S (3−), 3.35 eV for O on Sr (2−), 4.17 eV for Ga on S (2−, spin 1/2), 2.28 eV for Cu on S (−), 2.47 eV for Ga on Sr (−), 3.18 eV for interstitial S (−, spin 1/2), 4.12 eV for Ga on S (−, spin 1), 5.89 eV for Cu on O (−), 9.01 eV for Ga on O (−) and 10.92 eV for Sr on O (−, spin 1/2). Where a defect costs more at a greater charge, by these energies it never takes that charge with the Fermi level in the gap. For a lower form of O on Sr (4−) there is only a rough estimate from PBEsol, by which it would pin the Fermi level later. Around the Cu vacancy (−), its 4 nearest S (at first 2.39 Å away) move about 0.05 Å outwards, and its 4 nearest Cu (at first 2.73 Å away) move about 0.1 Å inwards.", "O on Sr (2+), O on Sr (+), O on Cu (+), O on Ga (+), S on Sr (2+), S on Sr (+), S on Cu (3+), S on Cu (+), S on Cu (2+), S on Ga (3+), S on Ga (2+), Sr on S (3+), Cu on O (3+), Cu on O (2+), Cu on S (3+), Cu on S (2+), Ga on O (5+), Ga on O (4+), Ga on S (5+), Ga on S (4+) and O on Ga (−) are left out, since each doesn't hold that charge here, and takes electrons from the valence band or from distant atoms. The S vacancy (2−), the S vacancy (−), O on Ga (5−), O on Ga (4−), Sr on O (2−), Sr on S (2−), Sr on S (−), Cu on O (3−), Cu on O (2−), Cu on S (3−), Cu on S (2−), Ga on O (3−) and Ga on O (2−) are left out, since each doesn't hold that charge here, and gives electrons to the conduction band or to distant atoms. Whether a defect holds a charge was tested only in PBEsol or r²SCAN, so a state that is left out might be held with the Fermi level between r²SCAN's band edge and HSE06's. The p-type limit lies beyond r²SCAN's own band edge, so such a state could pin the Fermi level sooner. One of the runs for O on Sr (2+) gave no usable energy, so a cheaper form may have been missed. A hole or an electron in a wide orbital that is made of a band's own states is taken to move with that band's edge from r²SCAN to HSE06. The formation energies above include that change, which is 1.38 eV for the S vacancy (2+), 0.69 eV for the S vacancy (+, spin 1/2) and 1.38 eV for Sr on S (4+)."]}, "run_times": {"this_property": ["Our DFT code, r²SCAN single point (16 atoms, 36 k-points): 10 s on 4 vCPUs (AMD EPYC).", "Our DFT code, HSE06 single point (16 atoms, 98 k-points): 77 s on 16 vCPUs (AMD EPYC).", "Our DFT code, r²SCAN single point with band energies (16 atoms, 98 k-points, bands at 4 k-points): 14 s on 4 vCPUs (AMD EPYC).", "Our DFT code, r²SCAN DFPT Γ-point phonons, permittivity and Born charges with their ground state (16 atoms, 98 k-points, further k-points of its own for the field's response): 64 s on 16 vCPUs (AMD EPYC).", "pydefect, finite-size charge corrections, 230 runs: 2 to 3 s each on 4 vCPUs, summing to 8.6 min.", "Its runs, timed or not, include those on the perfect crystal, and any on an element, but not those behind its hull of competing phases."]}}